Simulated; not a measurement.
{"formula": "PdGeO4", "space_group": "C2/m", "property": "point defect", "of": {"defect": "interstitial H"}, "method": {"name": "DD-RSH-CAM supercell at one k-point, with the atoms held where r²SCAN+rVV10 left them after a search in PBEsol, and corrected for its size", "program": "VASP 6.6.1, with our DFT code for the band gap and the permittivities, and pydefect 0.10.1 for the correction"}, "notes": ["Charges from +1 to −3 were calculated, in a supercell of 72 atoms whose images lie 9.9 Å apart. There, at one mean-value k-point, away from Γ, VASP relaxed 21 defect structures with PBEsol, and then, with r²SCAN+rVV10, the best at each charge that the defect held. A relaxation stops, often at its first step in the second functional, once it is predicted to gain under 4 meV more in the first or 8 meV in the second, and that gain is counted. One that runs out of steps may have up to 50 meV left. The size correction (after Kumagai and Oba) uses a static permittivity of 3.7 to 14.9 by axis.", "VASP then ran DD-RSH-CAM on three of the defect's structures and on the perfect cell, with the atoms held. Those are the states that were stable in r²SCAN or might become so, and the hybrid hasn't tested any other charge. The valence-band top is the perfect cell's highest level, moved by r²SCAN's step from its k-point to the true top, and the gap of 4.1 eV is DD-RSH-CAM's by our DFT code. DD-RSH-CAM's share of exact exchange falls from 100% at short range to 17% at long range, which is the inverse of the crystal's electronic permittivity, and is half way between at 0.3 Å. Where a band edge is made of d levels whose shell isn't full, DD-RSH-CAM's gap can be far too wide: by 1 to 3 eV in the monoxides from MnO to NiO (Liu et al., 2020, J. Phys.: Condens. Matter 32, 015502). In our tests it is 0.7 eV too wide in TiO₂, whose shell is empty, and in LiCoO₂, whose cobalt has no moment, it is 6.5 eV where HSE06 gives 4.2.", "Only its likeliest places were calculated, so a lower one may have been missed. Only the nearest neighbours are listed, so longer bonds may be left out.", "The remaining notes are on the crystal's structure and ground state.", "In our tests on compounds of Rh, Ir, Pd, Pt or Au with oxygen or a halogen, the gap in r²SCAN+rVV10 was typically 30 to 50% narrower than HSE06's, which may itself be too wide."], "values": {"host_band_gap_eV": 4.08, "stable_charges": [1, 0], "further_charges_may_be_stable": true, "transition_levels": [{"charges": "+1/0", "above_valence_band_eV": 2.49, "below_conduction_band_eV": 1.59}]}, "structure": {"cell": {"a": 8.943, "b": 2.937, "c": 5.132, "beta": 101}, "sites": [["Pd", "2a", 0, 0, 0], ["Ge", "2d", 0, 0.5, 0.5], ["O", "4i", 0.1097, 0, 0.3792], ["O", "4i", 0.3891, 0, 0.1441]], "relaxed_in": "r²SCAN+rVV10", "starting_structure": "a calculated one from the Alexandria database"}, "ground_state": {"method": "r²SCAN+rVV10", "program": "our DFT code", "energy_above_hull_meV_per_atom": 95, "magnetic_order": "none"}, "notes_on_the_results": {"notes": ["As the Fermi level rises through the gap, the defect's charge goes from +1 to 0. (+1/0) lies 2.49 eV above the valence-band top and 1.59 eV below the conduction-band bottom. No negative state was found to be stable in the gap (but no starting structure put a second electron into the first one's distortion).", "Counting from the valence-band top, the study from r²SCAN+rVV10's energies, in HSE06's gap of 3.1 eV, has (+1/0) at 2.15 eV. That puts (+1/0) 0.96 eV below HSE06's conduction-band bottom. That study's energy at a charge of 0 isn't plain r²SCAN's, whose self-interaction tends to spread a carrier. The trapped electron's energy is taken from its orbital, as calculated in the same structure without that carrier.", "At a charge of +1, it has 1 O at 0.99 Å. At a charge of 0, with one unpaired electron and 60% of the atoms' spin on one Pd, it has 1 O at 0.98 Å.", "With self-interaction taken out, the study in r²SCAN traps an electron 0.96 eV from the conduction-band bottom, at a charge of 0. Methods can differ by half an eV or more on such a carrier, even on one structure."], "on_the_method": {"known_error": "This sort of defect wasn't checked systematically, but donors' levels deeper than 0.1 eV were 0.4 eV from measured ones on average, and anion vacancies' 0.2 eV."}}, "run_times": {"this_property": ["Our DFT code, r²SCAN DFPT permittivity and Born charges with their ground state (6 atoms, 240 k-points, further k-points of its own for the field's response): 8 s on 16 vCPUs (AMD EPYC).", "Our DFT code, RPA@r²SCAN dielectric matrix at one q-point with its ground state (6 atoms, 9 k-points, 594 empty bands, 150 eV screening cutoff): 10 s on 4 vCPUs (Intel Xeon).", "Our DFT code, DD-RSH-CAM single point (6 atoms, 128 k-points): 29 s on 16 vCPUs (Intel Xeon).", "Our DFT code, DD-RSH-CAM's screened stand-in single point with band energies (6 atoms, 128 k-points, bands at 4 k-points): 29 s on 16 vCPUs (AMD EPYC).", "Our DFT code, r²SCAN single point, 2 runs (6 atoms): 5 s (128 k-points) and 9 s (648 k-points) on 4 vCPUs (AMD EPYC).", "Our DFT code, r²SCAN single point with band energies, 3 runs (6 atoms, 128 k-points): from 6 s (bands at 45 k-points) to 8 s (bands at 235 k-points) on 4 vCPUs (AMD EPYC), summing to 20 s.", "Our DFT code, HSE06 single point with band energies (6 atoms, 128 k-points, bands at 4 k-points): 43 s on 16 vCPUs (AMD EPYC).", "Our DFT code, r²SCAN single point with band energies (6 atoms, 288 k-points, bands at 4 k-points): 7 s on 4 vCPUs (AMD EPYC).", "Our DFT code, r²SCAN DFPT Γ-point phonons, permittivity and Born charges with their ground state (6 atoms, 240 k-points, further k-points of its own for the field's response): 17 s on 16 vCPUs (AMD EPYC).", "pydefect, finite-size charge corrections, 27 runs: 2 to 4 s each on 4 vCPUs, summing to 68 s.", "Its runs, timed or not, include those on the perfect crystal, and the semilocal search for the defect's structures."]}}